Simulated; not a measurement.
{"formula": "BaCo2As2", "space_group": "I4/mmm", "property": "surface energy and work function", "of": {"face": "(1 0 1)", "termination": "As, with Co at 0.36 Å beneath it as cut"}, "method": {"name": "r²SCAN on a slab", "program": "dft", "known_error": "In our r²SCAN tests on four faces of Fe and Ni, work functions were 0.25 to 1.0 eV too low, and Fe's mean surface energy matched measurement; other magnets' are untested."}, "notes": ["The slab was started in the crystal's magnetic order, and no other was tried at the face.", "The surface stress is rough: in our test on one face of a metal, it went from 0.8 to 1.9 N/m with the mesh and the thickness.", "The moments are sizes, for each element's outermost atoms, however deep those lie. Each is within a sphere whose radius is about 0.4 of its atom's shortest bond, so a change in that bond at the face changes the value by that alone.", "The cut breaks 15.3 Ba–As (3.37 to 3.44 Å), 7.6 Co–As (2.32 Å) and 7.6 Co–Co (2.76 to 2.84 Å) bonds per nm², for the two new faces together.", "The slab is bare and stoichiometric. A learned potential (PET-OMat) chose its cut and starting positions, from which r²SCAN relaxed it. A reconstruction may have been missed, and no other thickness was tried.", "The remaining notes are on the crystal's structure and ground state.", "r²SCAN can give a metal moments that are too large, or that the real one lacks, and can choose the wrong order."], "caution": "Some of these results are doubtful; see the notes after them.", "values": {"surface_energy_J_per_m2": 0.86, "work_function_eV": 4.11, "tensile_surface_stress_averaged_over_directions_N_per_m": 0.2, "outer_atoms_move_out_from_slab_middle_A": {"As": 0.08}, "moment_within_spheres_of_topmost_atoms_μB": {"Co": 1.55}, "their_moment_within_spheres_in_the_crystal_μB": {"Co": 1.12}}, "structure": {"cell": {"a": 3.955, "c": 12.639}, "sites": [["Ba", "2a", 0, 0, 0], ["Co", "4d", 0, 0.5, 0.25], ["As", "4e", 0, 0, 0.3467]], "relaxed_in": "r²SCAN", "starting_structure": "a calculated one from the Materials Project", "slab": {"atoms": 30, "thickness_A": 11.3, "surface_cell": {"a": 6.89, "b": 7.91, "gamma": 73.8}}}, "ground_state": {"method": "r²SCAN", "program": "dft", "energy_above_hull_meV_per_atom": 0, "magnetic_order": "antiferromagnetic"}, "notes_on_the_results": {"notes": ["Those differ slightly, which adds to the error of any difference between the runs, and can by itself fail a check.", "Another cut of this face gives 0.87 J/m².", "The remaining notes are on the crystal's structure and ground state.", "In its magnetic order, a distortion strains the crystal by up to 1.5%, which is averaged out in the structure that is given."]}, "run_times": {"this_property": ["The learned potential PET-OMat, first guess at the structure, which DFT may not use (10 atoms): 8 s on 4 vCPUs (AMD EPYC).", "The learned potential PET-OMat, screening and relaxations of candidate slabs, 3 runs (at most 96 atoms): from 57 s (1 face) to 6.0 min (12 faces) on 16 vCPUs (AMD EPYC), summing to 8.2 min.", "r²SCAN relaxation in a fixed cell, 4 runs (spin-polarised, cell with vacuum): from 73 s (20 atoms, 49 k-points, 4 steps) to 5.2 min (40 atoms, 25 k-points, 10 steps) on 16 vCPUs (AMD EPYC), summing to 13 min.", "r²SCAN single point (20 atoms, 100 k-points, spin-polarised, cell with vacuum): 7.1 min on 16 vCPUs (AMD EPYC).", "r²SCAN single point, 6 runs (spin-polarised): from 56 s (10 atoms, 1,100 k-points) to 3.9 min (30 atoms, 56 k-points, cell with vacuum) on 16 vCPUs (AMD EPYC), summing to 14 min.", "Together these used 11 vCPU-hours.", "These runs were for 4 cuts of its faces together."]}}